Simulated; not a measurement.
{"property": "capture of carriers at a defect's level", "host": "Hf₀.₅Zr₀.₅O₂ in hafnia's polar orthorhombic form, with Hf and Zr in alternate (001) planes", "formula": "HfZrO4", "space_group": "Pc", "defect": "N on a site of O", "symbol": "N_O", "level": "(+5/+4)", "method": "Every value is calculated by DFT, and not measured, in our plane-wave PAW DFT code. Each is under its method's name: the screened hybrid HSE06; DD-r²SCAN, which is r²SCAN with a share of 1/ε∞ = 0.205 of unscreened exact exchange; the middle-range hybrid HISS; or plain r²SCAN, whose gap is too narrow. The cell has 144 sites, on r²SCAN's lattice, with one mean-value k-point and smooth cutoffs centred on 510 eV (HSE06 and HISS) and 540 eV (DD-r²SCAN and r²SCAN). Each charge's start came from a search of many sites, shapes and spins in r²SCAN and HSE06, on an earlier build. HSE06 relaxed those starts. To find two states that a downhill path joins, one charge's structure is then given the other charge and relaxed. Each method relaxed both states at those spins, and followed each along the line through the minima, with closed shells kept unpolarised. Lower electronic states were searched for at both minima's structures, and not at the other points. The points take a looser SCF tolerance than the default, which moved a test's energy by under 0.2 meV. Where the carrier leaves its orbital on the defect, the difference of the two curves is extended as a straight line. Levels have Kumagai and Oba's correction (Phys. Rev. B 89, 195205), and count from that method's own band edges. The ions beyond the cell are added, as a second vibration that a point charge displaces, to the relaxation energies, Huang–Rhys factors, light, barriers and cross-sections. Cross-sections follow Alkauskas, Yan and Van de Walle (Phys. Rev. B 90, 075202), on each method's anharmonic curves. All take HSE06's electron–phonon coupling with the bands within 26 meV of the edge, uncorrected for the cell's charge, and a point charge's Sommerfeld factor at HSE06's harmonic mean mass. That analysis is by our own code. There is no spin–orbit coupling, dispersion term, vibrational entropy or narrowing of the gap by vibrations.", "lab_check": {"result": "This kind missed most of the marks that were set before it was compared with measurements. Only its levels passed. The figures are HSE06's, mostly for Si, Ge and GaN, and no gate oxide or silicon nitride was checked.", "levels": "Passed in HSE06 and DD-r²SCAN, and missed in the other two. 55 of 57 were found, and missed by 0.13 eV on average (10% of the gap), and by up to 0.67. DD-r²SCAN's missed by 0.13, HISS's by 0.18 and r²SCAN's by 0.28. Differences within a host missed by 0.14 eV, which is 90% of their mean size, though those over 0.2 eV had the right sign in 93% of pairs. The only three in oxides (Ga₂O₃ and ZnO) were all about 0.4 eV too shallow (34 to 71% of their depth). HSE06's gaps of GaN and AlN are 8% too narrow, and the other hybrids' 5 to 16% too wide. Oxides' gaps may be further off.", "relaxation_energies": "Missed. 20 were too large by 0.17 eV on average (53% of the measured mean), as an offset and not a factor, and the other hybrids' were larger still. In GaN about 0.07 eV of that comes from how the measured ones are defined. Changes within a host were good to 28%, and those over 0.1 eV had the right sign in 96% of pairs. Ten phonon energies were 37% too low, largely as they leave out the ions beyond the cell.", "light": "Missed. All 16 energies were too low, by 0.45 eV on average (17%; DD-r²SCAN's missed by 12% and HISS's by 11%) and by up to 1.3 in ZnO, though changes over 0.2 eV within a host all had the right sign. Ten widths in GaN were within 11% on average, but their order was unreliable.", "cross_sections": "Missed badly. 30 of 44 got a value. The 16 that release under three times their relaxation energy were off by a median factor of 10, and by up to 10⁵. The other 14 were off by a median factor of about 6,000, and by up to 10¹⁰ or more, nearly all too low, as were all 7 at attractive centres.", "barriers": "Missed. The cross-sections' own had a value for only 11, which missed by 0.02 eV on average, or as much as their size. Of the 16 classical barriers on the curves, 8 were under 0.1 eV, and the rest were 0.12 to 2.3 eV. So a high barrier or a small cross-section here doesn't show that the real capture is slow."}, "known_error": "A random sample, of 69 levels of 25 defects, was repeated in HSE06 in a cell about twice as large, at one k-point. In gaps over 2 eV the levels moved by 0.3% of the gap on average, the relaxation energies by 1.5% of their mean and the barriers by 5% of theirs. In narrower gaps those were 1.3%, 7% and 27%, the last mostly in a few cases. Cross-sections typically moved under twofold, but at worst by over 10⁵ (in Ge). By the later, fuller set of those repeats, about one in nine distances between the minima, and one in seven Huang–Rhys factors, moved by 10% or more. Searching 26 crossings in all coordinates changed their barriers by about 20% of their mean, and lowered 5 by over 0.1 eV. In a small cell, VASP's HSE06 repeated 172 sums of the two relaxation energies to 0.3% of their mean in the wider gaps, and to 0.5% in the narrower. In one more it ended in another electronic state, and was 55% higher. A barrier that rests on an extended curve is rough. Searching 61 defects again, with three times the random moves, found a lower state at 7 of their 183 stable charges (4%).", "definitions": "Q is the mass-weighted distance along the straight line from the higher charge's minimum (x = 0) to the lower's (x = 1). A charge's relaxation energy is its energy at the other's structure above its own minimum. Its phonon energy is from the cell's curvature along Q about that minimum, and its Huang–Rhys factor counts the phonons in its relaxation. A barrier on the curves is the least classical energy at which the two states meet, with the carrier at its band's edge. Tunnelling or a crossing off the line can make a real activation energy far lower, and a repulsive centre's field adds to it. Marcus's is (released − λ)²/4λ, for the mean relaxation energy λ, where the two are within twofold. A capture is inverted if it releases more than the final charge's relaxation energy. Light's energies are vertical ones, between the level and that band's edge. They're given where they lie in the gap and both charges keep the carrier on the defect, and don't show that it glows. A width is at half height, for a Gaussian. It takes one vibration along the line for all those in the cell, and so is narrower than they would give wherever soft and stiff ones both take part. A cross-section is for direct capture by many phonons alone, into one final structure, and is the coefficient over √(3kT/m), with the density-of-states mass. It leaves out capture through excited or hydrogen-like states, other vibrations, Auger capture and light, so a real one can be far larger. The carrier is taken to be in its band, though many oxides trap holes by themselves. A host's atom between the sites, with an empty site beside it, has sometimes just swung aside by about 1 Å, with its bonds whole. A small v is a vacancy.", "notes_with_values_in_HSE06_unless_they_name_another_method": ["In this host HSE06 traps a hole with no defect, about 0.35 eV from its band's edge. So a defect binds one only by as much as its level is deeper than that.", "Some of these results are doubtful; see the notes after them."], "band_gap_eV": {"HSE06": 5.62, "DD-r²SCAN": 6.33, "HISS": 6.49, "r²SCAN": 4.47}, "level_above_valence_band_eV": {"HSE06": 0.33, "DD-r²SCAN": 0.5, "HISS": 0.64, "r²SCAN": -0.36}, "distance_between_the_minima_u½Å": {"HSE06": 3.04, "DD-r²SCAN": 2.97, "HISS": 3.04, "r²SCAN": 2.65}, "longest_move_of_an_atom_Å": {"HSE06": 0.19, "DD-r²SCAN": 0.19, "HISS": 0.19, "r²SCAN": 0.16}, "part_of_each_relaxation_energy_from_ions_beyond_the_cell_eV": 0.29, "states": [{"charge": 5, "net_spin_μB": 0, "structure_in_HSE06": "One N lies between the sites, with 2 O at 1.24 to 1.25 Å, 1 Hf at 2.27 Å and 2 Zr at 2.76 to 2.79 Å. A 4-fold site of O is empty, 1.75 Å from the N. Of the host's other atoms, these have drawn together: Zr–O from 3.23 to 2.46 Å.", "relaxation_is_a_rough_one_from_an_extended_curve_in": "r²SCAN", "relaxation_energy_eV": {"HSE06": 1.21, "DD-r²SCAN": 1.24, "HISS": 1.47, "r²SCAN": 0.77}, "phonon_energy_meV": {"HSE06": 30, "DD-r²SCAN": 31, "HISS": 33, "r²SCAN": 27}, "Huang_Rhys_factor": {"HSE06": 34.0, "DD-r²SCAN": 34.0, "HISS": 39.0, "r²SCAN": 21.0}}, {"charge": 4, "net_spin_μB": 1, "structure_in_HSE06": "One N lies between the sites, with 2 O at 1.33 Å, 1 Hf at 2.25 Å and 2 Zr at 2.49 to 2.79 Å. A 4-fold site of O is empty, 1.60 Å from the N. Of the host's other atoms, these have drawn together: Zr–O from 3.23 to 2.45 Å.", "relaxation_energy_eV": {"HSE06": 1.46, "DD-r²SCAN": 1.5, "HISS": 1.61, "r²SCAN": 1.15}, "phonon_energy_meV": {"HSE06": 34, "DD-r²SCAN": 35, "HISS": 36, "r²SCAN": 33}, "Huang_Rhys_factor": {"HSE06": 38.0, "DD-r²SCAN": 38.0, "HISS": 40.0, "r²SCAN": 30.0}}], "electron_capture": {"reaction": "N_O(+5) + e⁻ → N_O(+4)", "centre": "attractive", "energy_released_eV": {"HSE06": 5.29, "DD-r²SCAN": 5.83, "HISS": 5.85, "r²SCAN": 4.83}, "barrier_rests_on_an_extended_curve_in": "HSE06, DD-r²SCAN, HISS and r²SCAN", "barrier_on_the_curves_eV": {"HSE06": "over 2.5", "DD-r²SCAN": "over 2.5", "HISS": "over 2.5", "r²SCAN": "over 2.5"}, "Marcus's_barrier_eV": {"HSE06": "over 2.5", "DD-r²SCAN": "over 2.5", "HISS": "over 2.5", "r²SCAN": "over 2.5"}, "emitted_light_eV": {"HSE06": 3.83, "DD-r²SCAN": 4.34, "HISS": 4.25, "r²SCAN": 3.67}, "its_width_at_0_K_eV": {"HSE06": 0.58, "DD-r²SCAN": 0.59, "HISS": 0.61, "r²SCAN": 0.55}, "doubts_on_the_cross_section": "In HSE06 the capture releases over three times its relaxation energy, where one vibration gives far too little, and other routes usually take over. An attractive centre often captures much faster through its hydrogen-like states.", "direct_multiphonon_cross_section_at_300_K_cm²": {"HSE06": "under 1e-24", "DD-r²SCAN": "under 1e-24", "HISS": "under 1e-24", "r²SCAN": "under 1e-24"}, "in_HSE06": {"coupling_eV_per_u½Å": 0.018, "coupling_taken_at": "N_O(+4)", "Sommerfeld_factor_at_300_K": 46.0}}, "hole_capture": {"reaction": "N_O(+4) + h⁺ → N_O(+5)", "centre": "repulsive", "energy_released_eV": {"HSE06": 0.33, "DD-r²SCAN": 0.5, "HISS": 0.64, "r²SCAN": -0.36}, "Marcus's_barrier_eV": {"HSE06": 0.19, "DD-r²SCAN": 0.14, "HISS": 0.13, "r²SCAN": 0.46}, "absorbed_light_that_frees_the_carrier_eV": {"HSE06": 1.78, "DD-r²SCAN": 1.99, "HISS": 2.25, "r²SCAN": 0.79}, "doubts_on_the_cross_section": "A point charge overstates the repulsion of so heavy or weakly screened a carrier.", "direct_multiphonon_cross_section_at_300_K_cm²": {"HSE06": 2.7e-23, "DD-r²SCAN": 2.7e-22, "HISS": 3.1e-22, "r²SCAN": "under 1e-24"}, "its_range_among_the_hybrids_in_decades": 1.1, "in_HSE06": {"coupling_eV_per_u½Å": 0.04, "coupling_taken_at": "N_O(+5)", "Sommerfeld_factor_at_300_K": 1e-06, "coefficient_at_300_K_cm³_per_s": 2e-16, "cross_section_cm²": {"150 K": "under 1e-24", "450 K": 1.1e-21}, "its_activation_energy_near_300_K_eV": 0.26}}, "agreement_between_methods": {"the_level_lies": {"in the gap's lower half": "HSE06, DD-r²SCAN and HISS", "outside the gap": "r²SCAN"}, "the_lower_barrier_on_the_curves_is": {"the hole's": "HSE06, DD-r²SCAN, HISS and r²SCAN"}, "the_electron's_capture_is": {"inverted": "HSE06, DD-r²SCAN, HISS and r²SCAN"}, "the_hole's_capture_is": {"not inverted": "HSE06, DD-r²SCAN, HISS and r²SCAN"}, "range_of_λ_among_the_hybrids_as_percent_of_its_mean": 14}, "atoms_in_HSE06": {"orbital_that_takes_the_carrier": "By Löwdin's projections at x = 0.5 and one k-point, which can make like atoms differ, it has 43% on N1 (mostly p), 19% on O1 (mostly p) and 15% on O2 (mostly p), and 2% on the half of the atoms that is furthest from the defect.", "bonds_and_near_distances_that_change_most_Å_from_+5_to_+4": ["Zr1–N1 2.760 → 2.487", "Hf1–O1 2.513 → 2.335", "Hf3–O2 2.526 → 2.349", "Hf4–O3 2.324 → 2.188", "O1–N1 1.237 → 1.330", "O2–N1 1.249 → 1.332"], "columns": "atom | place at x = 0, in Å from the defect's middle | move to x = 1, in Å | moments at x = 0 and 1, in μB | Bader charges likewise", "nearest_atoms": ["N1 | 0.23 0.83 0.13 | -0.13 -0.13 0.06 | 0.00 0.49 | 0.48 0.12", "O1 | 1.33 1.27 0.48 | -0.02 -0.07 -0.06 | 0.00 0.18 | -0.67 -0.82", "O2 | -0.72 1.58 0.42 | -0.08 0.08 -0.09 | 0.00 0.15 | -0.72 -0.84", "Hf1 | 1.31 0.09 -1.74 | -0.04 0.06 0.07 | 0.00 0.04 | 2.70 2.72", "O3 | -0.41 -0.86 2.18 | -0.03 -0.07 0.13 | 0.00 0.03 | -1.39 -1.39", "O4 | -0.42 -0.86 -2.47 | 0.00 0.01 0.01 | 0.00 0.00 | -1.40 -1.40", "O5 | -0.83 -3.06 0.43 | 0.01 0.01 0.00 | 0.00 0.00 | -1.38 -1.39", "Hf2 | -1.54 -2.35 -1.39 | 0.01 0.01 0.00 | 0.00 0.00 | 2.76 2.76", "O6 | 0.26 1.84 -2.11 | -0.01 0.02 -0.06 | 0.00 0.01 | -1.36 -1.36", "O7 | 2.26 -1.02 -0.20 | 0.01 -0.06 0.02 | 0.00 0.00 | -1.40 -1.40", "O8 | -2.73 -1.16 -0.10 | 0.04 0.03 0.00 | 0.00 0.00 | -1.39 -1.39", "Zr1 | -2.10 0.08 1.40 | 0.10 0.04 -0.02 | 0.00 0.02 | 2.70 2.72", "Zr2 | 1.01 -2.47 1.45 | 0.00 -0.01 0.01 | 0.00 0.00 | 2.73 2.73", "Hf3 | -1.54 2.95 -1.54 | 0.04 -0.01 0.03 | 0.00 0.02 | 2.78 2.79", "Hf4 | -1.53 -2.19 3.72 | 0.01 0.00 0.01 | 0.00 0.00 | 2.80 2.80"]}, "curves_in_HSE06": {"columns": "x | Q in u½Å | the cell's energy in eV above its own minimum, of N_O(+5) | of N_O(+4). Brackets mark a point that the curve leaves out, as one charge's electrons are changing their state there or before it, and a dash one that wasn't obtained.", "points": ["-1.60 | -4.87 | 2.603 | (6.523)", "-1.18 | -3.57 | 1.399 | 4.797", "-0.77 | -2.33 | 0.599 | 3.336", "-0.37 | -1.14 | 0.142 | 2.116", "0.00 | 0.00 | 0.000 | 1.172", "0.25 | 0.76 | 0.063 | 0.678", "0.50 | 1.52 | 0.248 | 0.309", "0.75 | 2.28 | 0.543 | 0.079", "1.00 | 3.04 | 0.922 | 0.000", "1.33 | 4.05 | (1.503) | 0.148", "1.67 | 5.08 | (2.099) | 0.606", "2.01 | 6.12 | (2.703) | 1.391", "2.40 | 7.28 | – | 2.350"]}, "host_crystal": {"primitive_cell_Å": ["0.0000 5.0511 0.0000", "-0.0077 0.0000 5.0781", "5.2654 0.0000 -0.0080"], "supercell_matrix": [[-2, 1, -1], [1, -2, -1], [-1, -2, 1]], "nearest_image_Å": 12.5, "means_over_directions_in_r²SCAN": {"optical_permittivity": 4.88, "static_permittivity": 23.6, "mean_longitudinal_optical_phonon_meV": 83}, "masses_of_one_band_and_valley_in_HSE06": {"electron": {"density_of_states": 1.8, "harmonic_mean": 1.8}, "hole": {"density_of_states": 2.5, "harmonic_mean": 1.7}}}, "notes_on_the_results": {"notes_with_values_in_HSE06_unless_they_name_another_method": ["This N_O(+5) lies 0.80 eV above the lowest that was found at that charge, and so is metastable. The level between the two charges' lowest states is at 1.13 eV from the valence band's edge.", "In N_O(+5), N has left its site.", "At the other charge's structure N_O(+5) has a lower electronic state than the one whose values are given: by 0.09 eV in DD-r²SCAN (net spin 0 μB).", "In N_O(+4), N has left its site.", "N_O(+4) is never the lowest charge (a negative U), by at least 0.00 eV: +5 and +3 are equal at 1.12 eV from the valence band's edge.", "In HSE06, DD-r²SCAN, HISS and r²SCAN the charge correction of N_O(+5) is large or fits poorly, so the level is less sure.", "In r²SCAN the level lies outside the gap, so one of the two charges would give up its carrier to a band.", "At charges of +5 and above the search for structures is much less sure in this polar host.", "With no defect, this host traps two holes in HSE06 as an O–O bond, and this level is little deeper than that, if at all. "]}, "run_times": ["HSE06 relaxation and search for lower electronic states in our DFT code, 4 runs (144 atoms): 27 to 34 s each on one H100.", "HSE06 in our DFT code: both charges' relaxations, the points of both curves, and the searches for lower electronic states (144 atoms): 245 s on one H100.", "HSE06 relaxation of the perfect supercell, and band edges in the primitive cell, in our DFT code (144 atoms): 24 s on one H200.", "HSE06 electron–phonon couplings with the band edges in our DFT code (144 atoms): 143 s on one H100.", "DD-r²SCAN in our DFT code: both charges' relaxations, the points of both curves, and the searches for lower electronic states (144 atoms): 296 s on one H100.", "DD-r²SCAN relaxation of the perfect supercell, and band edges in the primitive cell, in our DFT code (144 atoms): 24 s on one H200.", "HISS in our DFT code: both charges' relaxations, the points of both curves, and the searches for lower electronic states (144 atoms): 270 s on one H100.", "HISS relaxation of the perfect supercell, and band edges in the primitive cell, in our DFT code (144 atoms): 34 s on one H200.", "r²SCAN in our DFT code: both charges' relaxations, the points of both curves, and the searches for lower electronic states (144 atoms): 1,162 s on 32 vCPUs (AMD EPYC 9755).", "r²SCAN relaxation of the perfect supercell, and band edges in the primitive cell, in our DFT code (144 atoms): 17 s on 32 vCPUs (AMD EPYC)."]}